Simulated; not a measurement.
{"material": "amorphous Fe₅₅Co₃₄B₁₁", "nominal_atomic_percent": {"B": 11.0, "Co": 34.0, "Fe": 55.0}, "how_its_cells_were_made": "The learned potential PET-OMat-S 1.0 cooled 4 melts of about 100 atoms (starting temperature 2600 to 2700 K) at 70 to 75 K/ps, with its pressure corrected to DFT's, to 45% of their starting temperature, and then to 300 K in a few ps. VASP, in r²SCAN at one k-point, with collinear spin from a ferromagnetic start, then relaxed each glass's atoms and volume at 0 K. So fast a quench leaves more disorder than a real glass has, and the composition may really crystallise or unmix.", "cell": "Number 1 of 4. One cell's values scatter about the glass's.", "atoms_in_the_cell": {"B": 11, "Co": 33, "Fe": 54}, "structure": {"method": "A learned potential's quench, relaxed in r²SCAN by VASP.", "cubic_cell_side_angstrom": 10.249, "positions_angstrom": {"B": [[8.87, 7.05, 1.18], [4.7, 2.45, 5.83], [9.16, 4.35, 2.6], [3.29, 1.39, 5.67], [7.53, 4.55, 10.08], [0.28, 1.62, 6.48], [7.7, 3.11, 7.01], [4.36, 6.45, 5.18], [4.03, 8.14, 7.82], [2.32, 3.59, 8.29], [9.17, 9.19, 4.92]], "Co": [[4.05, 8.59, 9.99], [2.99, 0.46, 1.1], [7.63, 0.55, 4.38], [6.57, 2.49, 1.08], [8.95, 3.21, 0.58], [9.12, 0.28, 6.37], [3.79, 2.9, 4.08], [4.97, 4.62, 4.98], [9.99, 0.71, 4.08], [10.21, 2.77, 3.08], [2.06, 7.88, 8.23], [3.22, 3.64, 6.52], [0.38, 7.78, 1.55], [5.32, 0.5, 5.55], [5.9, 6.53, 3.67], [4.25, 3.98, 8.84], [7.13, 7.78, 1.99], [3.52, 9.7, 4.19], [0.71, 10.13, 7.95], [6.46, 5.34, 8.44], [3.3, 9.83, 6.75], [8.44, 4.82, 6.42], [1.69, 6.21, 2.69], [2.33, 1.28, 3.27], [3.05, 0.02, 8.92], [0.67, 3.34, 9.37], [4.21, 6.35, 9.35], [6.03, 7.61, 8.14], [1.24, 2.36, 1.22], [9.39, 6.34, 2.96], [2.55, 8.53, 2.0], [4.52, 1.73, 7.77], [3.85, 5.17, 2.6]], "Fe": [[4.94, 8.26, 5.91], [4.04, 5.95, 7.13], [1.45, 2.61, 5.03], [5.04, 6.83, 1.36], [5.49, 4.63, 0.44], [0.4, 6.16, 6.62], [9.2, 4.88, 8.73], [7.55, 5.29, 1.72], [8.33, 6.96, 7.52], [7.31, 8.94, 6.15], [8.91, 8.93, 2.93], [0.78, 8.07, 4.19], [0.04, 4.82, 4.5], [3.93, 2.73, 1.6], [7.86, 2.65, 2.98], [6.18, 8.95, 3.94], [6.88, 2.97, 8.96], [1.93, 3.89, 2.88], [7.05, 1.18, 7.08], [7.71, 0.88, 9.83], [8.29, 9.27, 8.39], [5.5, 9.83, 8.02], [1.4, 9.14, 10.14], [1.43, 10.25, 5.46], [8.68, 7.08, 5.03], [5.24, 1.23, 3.08], [3.63, 7.43, 3.62], [5.74, 3.79, 6.97], [9.2, 2.1, 8.11], [10.12, 7.28, 9.26], [2.24, 6.86, 0.37], [6.41, 8.88, 10.18], [1.66, 5.53, 8.59], [6.43, 6.28, 6.05], [0.11, 0.95, 9.94], [0.57, 3.81, 6.93], [2.84, 2.17, 9.73], [0.81, 10.11, 2.12], [6.6, 2.69, 5.01], [0.11, 5.25, 0.83], [7.63, 6.75, 9.9], [2.69, 4.53, 0.47], [8.93, 9.13, 0.49], [10.13, 8.41, 6.63], [2.53, 7.63, 5.89], [2.45, 5.26, 4.97], [5.12, 0.91, 0.01], [5.77, 3.89, 2.87], [6.96, 0.06, 1.88], [2.03, 1.72, 7.44], [9.06, 1.06, 1.75], [9.01, 2.6, 5.41], [4.81, 9.23, 1.94], [7.69, 4.89, 4.18]]}}, "density": {"method": "The volume that VASP's r²SCAN gave after the learned potential's quench.", "known_error": "Against 31 measured amorphous metals it was 3% high on average, and its root-mean-square error in a change was 9%.", "g_per_cm3": 7.83}}